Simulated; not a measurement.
{"formula": "KZr2(PO4)3", "space_group": "R-3c", "property": "elastic stiffness", "method": {"name": "r²SCAN, from the stresses under strains of about 1% with the atoms relaxed, at 0 K", "program": "dft", "known_error": "In our tests of r²SCAN on semiconductors and insulators without moments, the bulk modulus was typically 6% from the measured one (167 crystals), and the shear modulus 4%, mostly too high (57)."}, "notes": ["The constants are the independent ones, in Voigt's notation, with x along a and y in the plane of a and b.", "The first three moduli are a polycrystal's, as Hill's means of Reuss's and Voigt's bounds, and they give the sound speeds and the Debye temperature. The hydrostatic bulk modulus is a single crystal's, in the limit of zero pressure. The minimum conductivity is Cahill's estimate of what vibrations alone would carry in the same solid fully disordered, at high temperature, and isn't the crystal's.", "An elastically stable crystal can still have unstable vibrations.", "The remaining notes are on the crystal's structure and ground state.", "The gap in r²SCAN is typically 20 to 30% too narrow, by our tests."], "values": {"bulk_modulus_GPa": 123, "shear_modulus_GPa": 49.0, "young_modulus_GPa": 130, "poisson_ratio": 0.32, "elastically_stable": true, "elastic_constants_GPa": {"C11": 184, "C12": 95.0, "C13": 97.7, "C33": 163, "C44": 67.6, "C14": -14.2}, "density_g_per_cm3": 3.15, "hydrostatic_bulk_modulus_GPa": 123, "bulk_modulus_bounds_GPa": [123, 123], "shear_modulus_bounds_GPa": [46.1, 51.8], "universal_anisotropy_index": 0.62, "bulk_over_shear_modulus": 2.52, "young_moduli_along_x_y_z_GPa": [109, 109, 94.1], "linear_compressibilities_along_x_y_z_per_TPa": [2.48, 2.48, 3.17], "longitudinal_sound_speed_km_per_s": 7.73, "transverse_sound_speed_km_per_s": 3.94, "mean_sound_speed_km_per_s": 4.42, "debye_temperature_K": 535, "minimum_lattice_thermal_conductivity_W_per_m_K": 1.4}, "measured": ["Measured: density 3.194 g/cm³ (kosnarite, single crystal, measured specific gravity).", "Measured: density 3.23 g/cm³ (single crystal, directly measured density).", "Measured: density 3.23 g/cm³ (single crystal)."], "structure": {"cell": {"a": 8.78, "c": 23.976}, "sites": [["K", "6b", 0, 0, 0], ["Zr", "12c", 0, 0, 0.1492], ["P", "18e", 0.2872, 0, 0.25], ["O", "36f", 0.0256, 0.1987, 0.9045], ["O", "36f", 0.0413, 0.2098, 0.1988]], "relaxed_in": "r²SCAN", "starting_structure": "a measured one from the Crystallography Open Database"}, "ground_state": {"method": "r²SCAN", "program": "dft", "energy_above_hull_meV_per_atom": 0, "magnetic_order": "none"}, "run_times": {"this_property": ["r²SCAN relaxation in a fixed cell for the elastic constants, 5 runs (36 atoms, 50 k-points): from 14 s (3 steps) to 37 s (6 steps) on 16 vCPUs (AMD EPYC), summing to 2.5 min."]}}